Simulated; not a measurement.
{"material": "amorphous SiO₂/largely crystalline HfO₂ with an oxide layer of 75% Lu and 25% Ti", "family": "dipole layers between amorphous silica and largely crystalline hafnia", "design": {"dopant": "Lu", "codopant": "Ti", "share": 25}, "added_cations_1e14_per_cm2": {"Lu": 5.44, "Ti": 1.81}, "method": "Learned potentials made this structure. NEP89 quenched the two films, and PET-MAD relaxed them, and then, with every mass set to 25 u, melted the middle of the stack at 5000 K, held it at 3200 K for 4.5 ps, cooled it to 1400 K in 9 ps and then to 100 K, and relaxed it. r²SCAN at 500 eV (PAW, Γ point, dipole correction) then relaxed it for up to 12 steps, towards 0.12 eV/Å. Atoms tagged 0 stayed where the potentials put them, and those tagged 2 moved as one body. The undoped stacks' and crystalline oxides' values were calculated beforehand in the DFT code, with the same PAW files. A threshold shift is the vacuum step of a blank, which is the same stack with a layer of HfO₂, less this stack's.", "check_against_measurements": "This method missed its check: for six elements, differences between mean shifts were 0.32 V off, where 0.25 was allowed and predicting no change gives 0.44. That supports a large change's direction, and not its size. The other quantities are unchecked. No measured shift was compared for Lu. Measured with Ti alone, in other stacks: about +0.25 V for 1 nm of its oxide (Maeng et al., Applied Physics Letters 96, 082905, 2010).", "limits": "There is no silicon channel, gate metal or fixed charge, and the layer was put at the interface by hand. The potentials have no explicit long-range electrostatics. PET-MAD's energies favour large dipoles more than r²SCAN's do, so it probably exaggerates differences between layers. The slab's free faces can set its gap. The melt's height is fixed by an assumed volume for each oxide, which the added thickness mostly repeats.", "note": "This is one small glass. Its step scatters from glass to glass by 0.6 to 1.2 V, depending on the layer, so only the mean of many is a prediction. A state's shares are as the DFT code divides it among the atoms, and another division would give other shares.", "zero_of_the_shifts": "The blank only adds HfO₂ to HfO₂, which should shift nothing, yet its vacuum step lies 0.26 ± 0.05 V from that of the stack with no layer, for an unknown cause. So the zero of these shifts is unsure by about that much, and those from the blank were mostly more negative than the measured ones. This layer's mean shift is negative from the blank and positive from the stack with no layer, so the calculation doesn't show which way it moves a threshold.", "threshold_shift_of_all_cells_V": {"mean": -0.221, "standard_error": 0.071, "cells": 128, "mean_from_the_stack_with_no_layer": 0.044}, "r2SCAN": {"vacuum_step_hafnia_less_silica_eV": -1.432, "slab_gap_eV": 3.507, "highest_filled_state_shares": {"O": 0.88, "Si": 0.01, "Hf": 0.03, "Ti": 0.0, "Lu": 0.08}, "lowest_empty_state_shares": {"O": 0.22, "Si": 0.0, "Hf": 0.01, "Ti": 0.75, "Lu": 0.02}, "threshold_shift_V": 0.658, "largest_force_left_eV_per_angstrom": 0.105, "dopants": {"Lu": {"effective_coordination_number": 6.02, "oxygen_bond_angstrom": 2.26, "share_of_its_oxygens_on_Si": 0.19, "share_of_its_oxygens_on_Hf": 0.73}, "Ti": {"effective_coordination_number": 3.89, "oxygen_bond_angstrom": 1.835, "share_of_its_oxygens_on_Si": 0.38, "share_of_its_oxygens_on_Hf": 0.38}}, "Si_O_Si_bridges": 44, "oxygens_on_one_Si": 8, "O_O_bonds": 0}, "structure_from_the_learned_potentials": {"cell_angstrom": [10.5, 10.5, 29.0], "elements": "O O O O O O Si O O O O Si O Si O O O O O O Si Si O O O Si O O Si Si O O Si O O O Si Si O O O Si O Si O Si O O O O O Si Si Si O O Si Si O Si O Si O Si O O O Si O O O Si O O O Hf O O O Hf Hf Hf O O O Hf Hf O O O O O O O O O O O Hf O O Hf O Hf O Hf O O Hf Hf O O Hf O O Hf Hf Hf O O O O O Hf Hf Hf O O O O O O Hf O O O Hf Hf O O Hf Hf O O Ti O Ti O O O O O O Lu Lu O Lu O O Lu Lu O O Lu O", "tags": "100011010110110101000100011010111101001101001011100110001101101100100010121122221211212212122221111112212112212121122112222121111212211211122212111111111111111111111", "positions_angstrom": [[1.106, 5.46, 12.868], [0.661, 9.747, 8.155], [6.392, 0.08, 5.891], [7.056, 6.276, 7.78], [9.407, 1.12, 12.401], [6.736, 4.029, 9.526], [3.548, 4.322, 8.402], [1.32, 1.556, 13.536], [1.014, 5.761, 5.532], [1.949, 9.026, 10.48], [5.767, 0.808, 18.226], [2.032, 4.522, 5.831], [3.507, 6.229, 12.2], [6.894, 10.094, 9.79], [0.21, 8.219, 6.037], [8.642, 2.256, 9.498], [8.786, 9.761, 6.88], [3.766, 5.31, 9.676], [6.623, 9.384, 8.305], [3.448, 2.837, 9.05], [7.683, 5.137, 8.711], [2.307, 6.515, 13.28], [4.848, 4.446, 7.433], [6.923, 8.059, 5.955], [3.56, 4.6, 5.18], [10.288, 6.133, 9.525], [5.154, 4.267, 11.755], [0.083, 6.417, 7.944], [1.568, 10.188, 9.428], [8.781, 2.547, 7.905], [6.112, 9.186, 10.877], [2.611, 3.857, 11.529], [0.889, 8.35, 11.495], [6.003, 7.697, 13.156], [0.452, 0.403, 5.777], [0.047, 3.267, 11.921], [10.4, 6.648, 6.334], [6.131, 1.59, 6.458], [0.716, 4.948, 10.119], [4.965, 10.234, 13.114], [1.228, 3.154, 5.382], [1.091, 4.405, 11.613], [7.602, 1.926, 7.017], [0.953, 1.858, 6.344], [0.096, 7.33, 10.545], [5.069, 4.354, 5.826], [8.706, 5.834, 9.746], [6.386, 1.172, 9.89], [7.214, 2.77, 11.798], [2.431, 1.623, 6.953], [10.278, 2.245, 7.398], [10.366, 2.227, 13.141], [7.185, 2.576, 10.19], [3.51, 1.493, 8.145], [5.62, 2.829, 5.506], [5.017, 1.381, 7.611], [6.065, 9.217, 12.517], [6.335, 3.781, 12.735], [8.871, 6.285, 5.847], [3.799, 4.931, 11.268], [0.509, 0.624, 10.274], [7.275, 6.494, 6.189], [7.188, 5.073, 13.196], [9.71, 0.128, 11.161], [2.263, 4.556, 7.443], [8.531, 4.134, 7.773], [8.488, 10.147, 10.203], [10.399, 9.663, 6.71], [6.222, 5.468, 5.434], [3.064, 0.186, 8.954], [10.221, 9.336, 12.056], [7.186, 9.444, 6.77], [3.453, 2.478, 17.819], [4.037, 10.302, 23.808], [4.06, 6.483, 20.208], [9.322, 2.306, 19.626], [9.273, 2.656, 21.807], [7.533, 7.862, 23.763], [7.539, 10.305, 23.811], [5.784, 3.903, 23.391], [7.333, 5.387, 18.242], [7.536, 1.245, 22.286], [7.094, 2.062, 16.327], [7.494, 1.663, 20.203], [4.034, 2.609, 23.758], [7.5, 0.261, 17.291], [4.039, 6.49, 22.285], [9.286, 0.126, 21.997], [8.359, 7.224, 14.711], [4.033, 5.053, 23.816], [0.526, 1.448, 20.254], [2.279, 2.649, 21.805], [0.539, 5.049, 23.82], [9.281, 7.903, 21.805], [5.788, 0.126, 21.993], [5.41, 5.78, 15.396], [5.824, 2.983, 14.037], [5.735, 6.744, 17.989], [2.264, 2.095, 19.474], [2.837, 3.167, 15.312], [1.648, 4.004, 19.19], [5.788, 9.155, 23.383], [5.782, 2.653, 21.802], [3.991, 6.848, 16.408], [7.534, 5.054, 23.82], [9.62, 6.539, 16.19], [0.661, 6.723, 20.18], [0.529, 2.607, 23.761], [9.283, 3.904, 23.395], [5.722, 7.94, 19.596], [5.788, 5.374, 22.001], [7.064, 9.724, 15.709], [7.536, 6.493, 22.29], [2.349, 7.603, 18.28], [9.287, 0.538, 15.887], [2.29, 9.152, 23.383], [0.54, 6.487, 22.288], [5.728, 2.301, 19.54], [7.462, 6.553, 20.129], [2.295, 7.898, 21.798], [7.528, 2.611, 23.763], [4.043, 7.86, 23.756], [9.287, 5.377, 22.008], [2.142, 8.881, 19.736], [4.036, 1.24, 22.283], [2.36, 5.874, 19.365], [0.139, 9.18, 19.216], [9.097, 0.801, 18.379], [0.286, 4.906, 16.318], [0.544, 7.858, 23.755], [4.525, 1.183, 15.501], [2.287, 5.371, 21.998], [9.287, 9.156, 23.388], [4.271, 8.72, 16.449], [7.463, 9.018, 19.052], [0.537, 10.298, 23.814], [9.142, 7.972, 19.645], [1.822, 3.77, 16.951], [4.024, 1.545, 20.244], [2.284, 0.123, 21.994], [0.535, 1.239, 22.288], [2.285, 3.903, 23.391], [2.172, 0.136, 18.673], [5.788, 7.902, 21.798], [2.748, 1.418, 14.713], [7.469, 9.883, 13.064], [6.722, 6.446, 14.25], [1.636, 7.93, 12.848], [5.906, 3.872, 18.334], [8.694, 3.863, 18.643], [0.52, 2.327, 17.543], [7.99, 5.104, 16.358], [4.184, 9.185, 19.515], [3.913, 0.029, 17.346], [0.328, 10.425, 17.26], [10.272, 8.445, 16.131], [9.11, 3.04, 16.325], [2.063, 0.421, 15.97], [9.024, 6.755, 18.068], [5.121, 3.22, 16.181], [8.946, 9.381, 14.573], [9.623, 2.907, 14.361], [2.739, 6.56, 14.817], [6.318, 0.825, 14.326], [3.109, 5.29, 17.483]]}, "structure_after_r2SCAN": {"cell_angstrom": [10.5, 10.5, 29.0], "elements": "O O O O O O Si O O O O Si O Si O O O O O O Si Si O O O Si O O Si Si O O Si O O O Si Si O O O Si O Si O Si O O O O O Si Si Si O O Si Si O Si O Si O Si O O O Si O O O Si O O O Hf O O O Hf Hf Hf O O O Hf Hf O O O O O O O O O O O Hf O O Hf O Hf O Hf O O Hf Hf O O Hf O O Hf Hf Hf O O O O O Hf Hf Hf O O O O O O Hf O O O Hf Hf O O Hf Hf O O Ti O Ti O O O O O O Lu Lu O Lu O O Lu Lu O O Lu O", "tags": "100011010110110101000100011010111101001101001011100110001101101100100010121122221211212212122221111112212112212121122112222121111212211211122212111111111111111111111", "positions_angstrom": [[1.016, 5.396, 12.771], [0.661, 9.747, 8.155], [6.392, 0.08, 5.891], [7.056, 6.276, 7.78], [9.334, 1.096, 12.375], [6.731, 4.008, 9.49], [3.548, 4.322, 8.402], [1.329, 1.496, 13.243], [1.014, 5.761, 5.532], [1.926, 9.038, 10.501], [5.634, 0.887, 17.955], [2.032, 4.522, 5.831], [3.421, 6.231, 12.151], [6.849, 10.066, 9.784], [0.21, 8.219, 6.037], [8.63, 2.225, 9.488], [8.786, 9.761, 6.88], [3.714, 5.354, 9.633], [6.623, 9.384, 8.305], [3.448, 2.837, 9.05], [7.683, 5.137, 8.711], [2.198, 6.453, 13.208], [4.848, 4.446, 7.433], [6.923, 8.059, 5.955], [3.56, 4.6, 5.18], [10.274, 6.135, 9.509], [5.149, 4.344, 11.617], [0.083, 6.417, 7.944], [1.564, 10.19, 9.43], [8.781, 2.547, 7.905], [6.006, 9.114, 10.778], [2.598, 3.842, 11.477], [0.842, 8.348, 11.479], [5.906, 7.659, 13.094], [0.452, 0.403, 5.777], [0.011, 3.196, 11.709], [10.4, 6.648, 6.334], [6.131, 1.59, 6.458], [0.734, 4.958, 10.037], [4.834, 10.19, 12.984], [1.228, 3.154, 5.382], [1.062, 4.355, 11.508], [7.602, 1.926, 7.017], [0.953, 1.858, 6.344], [0.06, 7.344, 10.514], [5.069, 4.354, 5.826], [8.698, 5.825, 9.752], [6.358, 1.147, 9.89], [7.176, 2.758, 11.755], [2.431, 1.623, 6.953], [10.278, 2.245, 7.398], [10.384, 2.213, 12.983], [7.164, 2.551, 10.149], [3.51, 1.493, 8.145], [5.62, 2.829, 5.506], [5.017, 1.381, 7.611], [5.935, 9.161, 12.417], [6.296, 3.835, 12.609], [8.871, 6.285, 5.847], [3.748, 4.956, 11.212], [0.469, 0.612, 10.255], [7.275, 6.494, 6.189], [7.194, 5.091, 13.071], [9.66, 0.117, 11.116], [2.263, 4.556, 7.443], [8.531, 4.134, 7.773], [8.447, 10.106, 10.175], [10.399, 9.663, 6.71], [6.222, 5.468, 5.434], [3.064, 0.186, 8.954], [10.162, 9.333, 12.034], [7.186, 9.444, 6.77], [3.398, 2.59, 17.571], [3.856, 10.435, 23.522], [3.885, 6.599, 19.929], [9.138, 2.444, 19.389], [9.093, 2.788, 21.52], [7.353, 7.995, 23.476], [7.358, 10.438, 23.524], [5.604, 4.036, 23.104], [7.24, 5.485, 17.945], [7.355, 1.377, 21.999], [7.002, 2.151, 16.072], [7.31, 1.793, 19.916], [3.854, 2.742, 23.471], [7.377, 0.364, 17.044], [3.859, 6.622, 21.998], [9.106, 0.258, 21.71], [8.33, 7.319, 14.456], [3.853, 5.185, 23.53], [0.344, 1.566, 19.966], [2.099, 2.782, 21.519], [0.359, 5.182, 23.534], [9.101, 8.036, 21.518], [5.608, 0.259, 21.707], [5.32, 5.727, 15.24], [5.698, 3.037, 13.858], [5.632, 6.845, 17.726], [2.083, 2.172, 19.124], [2.764, 3.206, 15.027], [1.488, 4.085, 18.91], [5.608, 9.287, 23.096], [5.601, 2.785, 21.516], [3.94, 6.876, 16.232], [7.354, 5.187, 23.534], [9.555, 6.658, 15.942], [0.477, 6.844, 19.898], [0.349, 2.74, 23.474], [9.103, 4.037, 23.108], [5.604, 8.046, 19.315], [5.607, 5.506, 21.714], [6.994, 9.802, 15.483], [7.356, 6.625, 22.004], [2.188, 7.655, 17.992], [9.191, 0.661, 15.588], [2.109, 9.284, 23.097], [0.359, 6.619, 22.001], [5.521, 2.386, 19.236], [7.313, 6.655, 19.849], [2.115, 8.031, 21.512], [7.348, 2.744, 23.477], [3.863, 7.993, 23.47], [9.107, 5.51, 21.722], [1.997, 8.951, 19.433], [3.855, 1.373, 21.996], [2.188, 5.94, 19.111], [-0.013, 9.291, 18.913], [8.984, 1.022, 18.045], [0.202, 5.034, 16.124], [0.364, 7.99, 23.468], [4.454, 1.226, 15.286], [2.107, 5.504, 21.711], [9.106, 9.288, 23.102], [4.158, 8.754, 16.151], [7.333, 9.134, 18.789], [0.357, 10.431, 23.527], [9.02, 8.078, 19.368], [1.753, 3.89, 16.624], [3.83, 1.639, 19.967], [2.104, 0.256, 21.708], [0.354, 1.372, 22.001], [2.105, 4.036, 23.104], [2.033, 0.2, 18.377], [5.608, 8.034, 21.512], [2.714, 1.435, 14.473], [7.342, 9.889, 12.858], [6.709, 6.429, 14.165], [1.528, 7.883, 12.844], [5.835, 3.965, 18.064], [8.642, 4.006, 18.344], [0.541, 2.39, 17.221], [7.882, 5.238, 16.052], [4.047, 9.258, 19.164], [3.806, 0.053, 17.072], [0.222, 10.523, 16.964], [10.198, 8.561, 15.891], [9.058, 3.047, 16.112], [1.996, 0.44, 15.71], [8.883, 6.882, 17.787], [5.025, 3.317, 15.956], [8.909, 9.48, 14.285], [9.797, 3.011, 14.213], [2.608, 6.444, 14.744], [6.222, 0.877, 14.09], [3.04, 5.338, 17.308]]}, "run_times": ["melt and quench of 2 cells with the learned potential PET-MAD, 64 runs (165 atoms): 2,186 to 5,502 s each on 4 vCPUs (AMD EPYC, Intel Xeon).", "r²SCAN relaxation, 128 runs (165 atoms): 105 to 862 s each on 16 vCPUs (AMD EPYC, Intel Xeon).", "HSE06 single point, 4 runs (165 atoms): 472 to 562 s each on 16 vCPUs (AMD EPYC)."]}